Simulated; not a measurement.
{"formula": "Ba2CaAl2P4", "space_group": "C2/m", "property": "point defect", "of": {"defect": "C on P's site", "site": ["P", "4i", 0.2109, 0, 0.1747]}, "method": {"name": "DD-RSH-CAM supercell at one k-point, with the atoms held where r²SCAN+rVV10 left them after a search in PBEsol, and corrected for its size", "program": "VASP 6.6.1, with our DFT code for the band gap and the permittivities, and pydefect 0.10.1 for the correction", "known_error": "Four deep acceptors' levels were 0.4 to 1.2 eV deeper than measured."}, "notes": ["Charges from +1 to −1 were calculated, in a supercell of 54 atoms whose images lie 10.7 Å apart. There, at one mean-value k-point, away from Γ, VASP relaxed eleven defect structures with PBEsol, and then, with r²SCAN+rVV10, the best at each charge that the defect held. A relaxation stops, often at its first step in the second functional, once it is predicted to gain under 4 meV more in the first or 8 meV in the second, and that gain is counted. One that runs out of steps may have up to 50 meV left. The size correction (after Kumagai and Oba) uses a static permittivity of 14.5 to 17.1 by axis. Of two sites it is on the one that is lowest at a charge of −1, by 1.12 eV in PBEsol. Its other charges were started only there, and on another site its levels may differ.", "Only the nearest neighbours are listed, so longer bonds may be left out.", "A shallow level's depth isn't the hybrid's own, since the model takes its mass and permittivity from the study in r²SCAN."], "caution": "Some of these results are doubtful; see the notes after them.", "structure": {"cell": {"a": 15.568, "b": 4.015, "c": 7.581, "beta": 109.69}, "sites": [["Ba", "4i", 0.1233, 0, 0.5421], ["Ca", "2a", 0, 0, 0], ["Al", "4i", 0.329, 0, 0.0229], ["P", "4i", 0.2109, 0, 0.1747], ["P", "4i", 0.4723, 0, 0.2469]], "relaxed_in": "r²SCAN+rVV10", "starting_structure": "a calculated one from the Alexandria database"}, "values": {"host_band_gap_eV": 1.12, "stable_charges": [0, -1], "transition_levels": [{"charges": "0/-1", "above_valence_band_eV": 0.04, "below_conduction_band_eV": 1.08, "kind": "shallow acceptor"}]}, "ground_state": {"method": "r²SCAN+rVV10", "program": "our DFT code", "energy_above_hull_meV_per_atom": 6, "magnetic_order": "none"}, "notes_on_the_results": {"notes": ["VASP then ran DD-RSH-CAM on two of the defect's structures and on the perfect cell, with the atoms held. Those are the states that were stable in r²SCAN or might become so, and the hybrid hasn't tested any other charge. The valence-band top is the perfect cell's highest level, moved by r²SCAN's step from its k-point to the true top, and the gap of 1.1 eV is DD-RSH-CAM's by our DFT code. DD-RSH-CAM's share of exact exchange falls from 100% at short range to 12% at long range, which is the inverse of the crystal's electronic permittivity, and is half way between at 0.4 Å.", "As the Fermi level rises through the gap, the defect's charge goes from 0 to −1. (0/−1) is shallow: no deeper state of its hole was found, and a hydrogen-like model with a calculated band mass of 0.77 free-electron masses binds it by roughly 0.04 eV. No positive state was found to be stable in the gap.", "Counting from the valence-band top, the study from r²SCAN+rVV10's energies, in HSE06's gap of 1.0 eV, has (0/−1) shallow, about 0.04 eV from the valence-band top by a hydrogen-like model.", "At a charge of −1, it has 3 Al at 2.01 Å, 1 Ca at 3.04 Å and 2 Ba at 3.46 to 3.49 Å, where P had 3 Al at 2.46 Å, 1 Ca at 3.10 Å and 3 Ba at 3.40 to 3.49 Å (of which 1 Ba is now 3.88 Å away), and lies 0.4 Å off the site.", "In DD-RSH-CAM some of the charge is in a band at a charge of 0, so that state is left out.", "These further numbers aren't settled. A state at a charge of 0 isn't counted, since some of the charge is in a band. If it is counted, then by DD-RSH-CAM's own states, at 0 and −1, (0/−1) lies 0.33 eV above the valence-band top. The energy of so spread a hole depends on the cell. At its one k-point, the perfect crystal's highest filled level lies 0.02 eV below the valence-band top, and the hole gains up to 0.20 eV by exchange with itself.", "The remaining notes are on the crystal's structure and ground state.", "At its size, the gap in r²SCAN+rVV10 is typically 20 to 40% too narrow, by our tests, and can be under half the real one."]}, "run_times": {"this_property": ["Our DFT code, r²SCAN DFPT permittivity and Born charges with their ground state (9 atoms, 200 k-points, 945-point k-mesh for the density and further k-points of its own for the field's response): 68 s on 16 vCPUs (AMD EPYC).", "Our DFT code, RPA@r²SCAN dielectric matrix at one q-point with its ground state (9 atoms, 3 k-points, 931 empty bands, 150 eV screening cutoff): 13 s on 16 vCPUs (AMD EPYC).", "Our DFT code, DD-RSH-CAM single point (9 atoms, 80 k-points): 86 s on 16 vCPUs (AMD EPYC).", "Our DFT code, DD-RSH-CAM's screened stand-in single point with band energies (9 atoms, 80 k-points, bands at 3 k-points): 2.2 min on 16 vCPUs (AMD EPYC).", "Our DFT code, r²SCAN single point, 2 runs (9 atoms): 9 s (48 k-points) and 17 s (200 k-points) on 4 vCPUs (AMD EPYC).", "Our DFT code, r²SCAN single point with band energies (9 atoms, 108 k-points, bands at 179 k-points): 9 s on 16 vCPUs (AMD EPYC).", "Our DFT code, r²SCAN single point with band energies, 2 runs (9 atoms, 108 k-points): 12 s (bands at 37 k-points) and 20 s (bands at 32 k-points) on 4 vCPUs (AMD EPYC).", "Our DFT code, HSE06 single point with band energies (9 atoms, 80 k-points, bands at 3 k-points): 2.0 min on 16 vCPUs (AMD EPYC).", "Our DFT code, r²SCAN single point with band energies (9 atoms, 96 k-points, bands at 4 k-points): 12 s on 4 vCPUs (AMD EPYC).", "Our DFT code, r²SCAN DFPT Γ-point phonons, permittivity and Born charges with their ground state (9 atoms, 200 k-points, 945-point k-mesh for the density and further k-points of its own for the field's response): 1.7 min on 16 vCPUs (AMD EPYC).", "pydefect, finite-size charge corrections, 12 runs: 2 to 3 s each on 4 vCPUs (Intel Xeon), summing to 25 s.", "Its runs, timed or not, include those on the perfect crystal, and the semilocal search for the defect's structures."]}}